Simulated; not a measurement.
{"fragment": "COOH", "formula": "CHO2", "face": "θ-CuAl₂(101)", "about": "Part of a network of reactions for the thermal atomic layer deposition of CuAl2 on itself. The slab was cut from the crystal at rev-vdW-DF2's lattice (a = 6.044, c = 4.870 Å), and is 6.3 Å thick, with its lowest 42% of atoms held and Al and Cu outermost. In rev-vdW-DF2 its surface energy is 20% above that of the lowest face that was tried, (001), at chemical potentials midway between those of the film's equilibria with its two neighbouring solids. In rev-vdW-DF2's tests of this slab with Cl, CO and an adatom, a finer k-mesh than the energies' moved an energy of adsorption by up to 0.03 eV (2.5%), a wider cell (where the site was the same) by 0.01 eV (1.1%), and more held layers by 0.11 eV (10.4%), where the percentages are of those energies' mean size. By rev-vdW-DF2's static energies this ending would take up more Al even at the film's Al-poor limit, so a lone fragment here binds to a face that would probably be partly covered. The film is taken to be this form of the crystal, though it may grow in another, or be amorphous.", "method": "Plane-wave PAW DFT. rev-vdW-DF2 made the structures and vibrations, from starts that learned potentials proposed, and r²SCAN+rVV10, optB88-vdW and RPBE are single points on those structures. optB88-vdW is close kin to rev-vdW-DF2, so their agreement shows little, and RPBE has no dispersion, so it binds large fragments too weakly. A star marks what is adsorbed. Each fragment is alone in its cell on a clean face, where a film that grows is crowded and rough. Energies are electronic, with no zero-point energy unless they say so. The slab is Al48Cu24, with its lowest 30 atoms held, in a cell of 1.41 nm² by 22.5 Å, with a dipole correction. Its k-mesh is 2×2 shifted for structures and 3×3 shifted for energies, which are extrapolated from a Gaussian smearing of 0.2 eV. Each energy had a search for lower electronic states. rev-vdW-DF2's also tested for a magnet, and the other methods have spin only where it found one. Free molecules and solids were relaxed in rev-vdW-DF2 too, in cells and meshes of their own, and each method has one cutoff for them and the slab. Atoms count as bonded within 1.22 times the sum of their covalent radii plus 0.1 Å, and hollows of different stacking aren't told apart. Wavenumbers are with the slab held still, so by the reduced mass the stretch of a bond to one of its atoms is too low, by up to about half where that atom is much the lighter.", "search": "The learned potential PET-MAD relaxed 112 starts, which were made by docking it at random sites. It then tried 64 changes to the lowest. Another learned potential relaxed 144 more starts. DFT relaxed 5 of the proposed structures.", "known_errors": ["Against 9 binding energies of H, O and small molecules on Ru, Rh and Ir, derived from measurements, the mean absolute error was 0.33 eV (29% of the mean size) in rev-vdW-DF2, 0.49 (43%) in r²SCAN+rVV10, 0.33 (29%) in optB88-vdW and 0.29 (25%) in RPBE. In rev-vdW-DF2, all of them were too strong. RPBE's error is mostly that of NH₃ and two alkanes, which it binds too weakly or not at all. In rev-vdW-DF2, 7 differences between them of over 0.2 eV (0.61 on average) were 25% off, and 100% had the right sign. So rev-vdW-DF2 missed our pass mark (0.2 eV and 25%, with differences under 50% off and 85% right in sign). Trends between faces are barely tested. No measured case had a halogen, a precursor or a large ligand, or was on Mo or a compound.", "A random 75 early fragments were searched again, about three times as hard and from another seed. In rev-vdW-DF2 that found a state over 0.1 eV lower (3% of a mean formation energy) in 6 of them, by at most 0.8 eV. The larger ones among them had had about 50 to 65 starts on PET-MAD, where later ones have 112."], "first_starts_that_became_something_else_on_PET-MAD": {"CO* + OH*": 18, "COH* + O*": 2}, "formation_energy_eV": {"reaction": "2 H2O(g) + CH4(g) → COOH* + 3.5 H2(g)", "rev-vdW-DF2": 1.31, "r²SCAN+rVV10": 1.37, "optB88-vdW": 1.21, "RPBE": 2.02, "range": "0.81 eV, 55% of their mean size (0.16 eV without RPBE)", "signs": "agree"}, "in_rev-vdW-DF2": {"bonded": "O to 1 Al; C to 1 Cu", "bonds_to_the_slab_Å": {"O1–Al(s)": [1.83], "C2–Cu(s)": [1.95]}, "own_bonds_Å": {"O1–C2": 1.29, "C2–O3": 1.33, "O3–H4": 0.98}, "bader_charge_e": -0.71, "bader_charges_e": {"O1": -1.33, "C2": 1.13, "O3": -1.08, "H4": 0.57}, "work_function_eV": {"clean": 4.6, "with_it": 4.61}, "d_band_centre_of_the_bonded_atoms_when_clean_eV": -3.3, "largest_move_of_a_slab_atom_Å": 0.47, "poses_and_their_eV_above_it_on_the_structures_mesh": [["O to 1 Al; C to 1 Cu", 0.0], ["O to 1 Al; C to 1 Al", 0.16], ["O to 1 Al; C to 1 Al and 1 Cu", 0.23], ["O to 1 Al; C to 1 Al", 0.25], ["O to 1 Al; C to 1 Cu", 0.36]], "structure_Å": "O1 0.00 0.00 1.58; C2 0.52 -1.17 1.50; O3 0.79 -1.69 2.69; H4 1.19 -2.57 2.54; Al(s) -0.48 0.57 -0.09; Cu(s) 0.87 -2.02 -0.22"}, "run_times": ["a search for a fragment's poses with the learned potential PET-MAD (76 atoms): 415 s on 16 vCPUs (Intel Xeon).", "relaxations with a learned potential, and not DFT (76 atoms): 37 s on one shared H100.", "rev-vdW-DF2 relaxation of a slab, 6 runs (72 to 76 atoms): 53 to 163 s each on 16 vCPUs (Intel Xeon).", "rev-vdW-DF2 single point on a slab, with a search for lower electronic states, 3 runs (72 to 76 atoms): 18 to 362 s each on 16 vCPUs (AMD EPYC, Intel Xeon).", "r²SCAN+rVV10 single point on a slab, with a search for lower electronic states, 2 runs (72 to 76 atoms): 152 to 186 s each on 16 vCPUs (Intel Xeon).", "optB88-vdW single point on a slab, with a search for lower electronic states, 2 runs (72 to 76 atoms): 28 to 56 s each on 16 vCPUs (AMD EPYC).", "RPBE single point on a slab, with a search for lower electronic states, 2 runs (72 to 76 atoms): 21 to 26 s each on 16 vCPUs (AMD EPYC).", "rev-vdW-DF2 force constants of an adsorbate by finite differences in the DFT code (76 atoms): 562 s on 16 vCPUs (Intel Xeon)."]}